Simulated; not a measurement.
{"formula": "Y2MgSnC", "space_group": "P4/mmm", "property": "electric field gradients and quadrupole couplings", "method": {"name": "r²SCAN", "program": "dft", "known_error": "In our tests on 74 crystals, 83 quadrupole couplings of various elements lay typically 10% from the measured ones, and within 25% four times in five, though small ones can be far off."}, "notes": ["The gradients are for atoms at rest. Vzz is the tensor's principal value of largest size. A coupling is the size of eQVzz/h, for the isotope's tabulated quadrupole moment Q (Stone, IAEA, INDC(NDS)-0833, 2021).", "Spin–orbit coupling is left out, which can move the gradients at and beside Sn. In our tests it moved some heavy elements' by next to nothing, and Bi's in Bi₂Se₃ by over half."], "caution": "Some of these results are doubtful; see the notes after them.", "structure": {"cell": {"a": 4.932, "c": 4.408}, "sites": [["Y", "2e", 0, 0.5, 0.5], ["Mg", "1a", 0, 0, 0], ["Sn", "1c", 0.5, 0.5, 0], ["C", "1b", 0, 0, 0.5]], "relaxed_in": "r²SCAN", "starting_structure": "a calculated one from the Open Quantum Materials Database"}, "values": {"sites": {"Y": {"Vzz_1e21_V_per_m2": -22.0, "asymmetry": 0.06}, "Mg": {"Vzz_1e21_V_per_m2": -4.69, "asymmetry": 0.0, "Vzz_axis": "along c (towards a neighbouring C)", "isotope": "25Mg", "quadrupole_coupling_size_MHz": 22.6, "highest_NQR_line_MHz": 6.78}, "Sn": {"Vzz_1e21_V_per_m2": -4.04, "asymmetry": 0.0}, "C": {"Vzz_1e21_V_per_m2": 1.67, "asymmetry": 0.0}}}, "ground_state": {"method": "r²SCAN", "program": "dft", "energy_above_hull_meV_per_atom": 0, "magnetic_order": "none"}, "notes_on_the_results": {"notes": ["At Y, Sn and C, a coarser mesh of k-points may change the gradient by up to a quarter, or by 0.04 × 10²¹ V/m² where it is small."]}, "run_times": {"this_property": ["r²SCAN single point with electric field gradients, 2 runs (5 atoms): 15 s (1,620 k-points) and 25 s (3,718 k-points) on 4 vCPUs (AMD EPYC)."]}}